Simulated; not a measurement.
{"formula": "SnSe", "space_group": "Cmcm", "property": "core-level shift in X-ray photoemission", "of": {"line": "Se 3d", "reference": "2H-NbSe₂, in space group 194"}, "method": {"name": "r²SCAN without spin–orbit coupling, with a core electron taken out of one atom in a supercell of 48 atoms, and the valence electrons relaxed (ΔSCF). Our own script subtracts the reference crystal's result", "program": "VASP 6.6.1, with our DFT code and pydefect 0.10.1 for a charged supercell's images", "known_error": "In our tests on 31 lines of mostly covalent crystals with a gap and no oxygen or halogen, it missed the measured shifts by 0.3 eV on average, usually too high, and by about 0.9 in diamond, AlN and ZnS, while in ionic oxides most shifts were about 1 eV too high."}, "notes": ["The hole leaves the supercell charged. The screening part includes a correction of +0.09 eV for its periodic images, with the electrons' permittivity of 13.9 to 27.5 that our DFT code gives in r²SCAN.", "Counted from the valence band's top, as the known error's measurements of such crystals are too, a shift tells as much of that top as of the atom's charge. Counted from the Fermi level, as most spectra are, the line would lie higher by up to that top's real distance from the conduction band. The top is r²SCAN's, whose error differs between kinds of state, so a small shift between two crystals with unlike tops may be the functional's.", "A positive shift is a higher binding energy than the reference's. The initial-state part is from the level's depth in the ground state, and the screening part is positive where the hole is screened less well than in the reference. Satellites, vibrations and surfaces are left out.", "The level's depth is from the crystal's own cell, and the screening part from two runs of the supercell with the same settings, with the hole and without. There the hole's atom is a species of its own, and the others may have softer PAW files.", "The reference was calculated at its measured structure.", "The remaining notes are on the crystal's structure and ground state.", "A real form can lie above another if it is made at high pressure or temperature. DFT can also misrank two forms, as r²SCAN puts rutile above anatase, and hcp Co above bcc."], "caution": "The crystal's structure or ground state is in some doubt; see the notes after the results.", "structure": {"cell": {"a": 4.249, "b": 11.787, "c": 4.224}, "sites": [["Sn", "4c", 0, 0.1252, 0.25], ["Se", "4c", 0, 0.3547, 0.25]], "relaxed_in": "r²SCAN+rVV10", "starting_structure": "a calculated one from the Materials Project"}, "values": {"binding_energy_from_the_valence_band_top_eV": 53.55, "binding_energy_shift_eV": 0.45, "initial_state_part_eV": 0.35, "screening_part_eV": 0.1, "counted_from": "the valence band's top", "reference_counted_from": "the Fermi level"}, "ground_state": {"method": "r²SCAN+rVV10", "program": "our DFT code", "energy_above_hull_meV_per_atom": 20, "magnetic_order": "none"}, "notes_on_the_results": {"notes": ["The remaining notes are on the crystal's structure and ground state.", "The crystal lies 20 meV per atom above another structure of this formula, one from the Materials Project in space group Pnma.", "In r²SCAN+rVV10, a gap as narrow as this crystal's is often half the real one, or less."]}, "run_times": {"this_property": ["Our DFT code, r²SCAN DFPT permittivity and Born charges with their ground state (4 atoms, 288 k-points, further k-points of its own for the field's response): 34 s on 16 vCPUs (AMD EPYC).", "pydefect, image-charge correction: 1 s on 4 vCPUs (AMD EPYC).", "Its runs, timed or not, include those on its reference."]}}